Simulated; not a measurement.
{"formula": "KCu3S2", "space_group": "C2/m", "property": "relaxed structure and ground state", "method": {"name": "r²SCAN+D3", "program": "dft", "in_general": "The crystal is relaxed with density functional theory in a plane-wave PAW code, using r²SCAN+D3, with spin. That is r²SCAN, a meta-GGA functional, with the D3(BJ) correction for dispersion forces. DFT starts from a learned potential's guess (PET-MAD or PET-OMat) where that lies near the starting structure, and from the starting structure too where the guess goes far. A few collinear magnetic orders are tried wherever a moment survives, and the relaxation keeps the starting symmetry unless such an order lowers it. All this is at 0 K, for perfectly ordered crystals, without zero-point energy, spin–orbit coupling or a Hubbard U. D3 adds an attraction between pairs of atoms, whose strength goes by their elements and their numbers of neighbours. It is used with Becke–Johnson damping and without its three-body term. D4 has one, but its pair terms differ too, since they depend on charges and have other fitted numbers. In the binding between layers, chains or molecules, that difference outweighed the triples in about half of 38 crystals that we compared. For some elements the pairs' strength can change abruptly with the number of neighbours, which put steps of up to 75 meV per atom in the energies of their measured crystals as we scaled the cells. Such steps turned up with Cr, Mn, Fe, Co, Ni, Ge, Mo, Tc, Ru, Pd, In, Sn, W, Re, Tl and Pb, though seldom with some of them."}, "values": {"volume_Å3_per_atom": 17.2, "density_g_per_cm3": 4.73, "formation_energy_eV_per_atom": -0.569, "band_gap_eV": 0.82, "least_direct_gap_eV": 0.89, "magnetic_order": "none"}, "structure": {"cell": {"a": 14.402, "b": 3.835, "c": 8.122, "beta": 113.03}, "sites": [["K", "4i", 0.1347, 0, 0.0435], ["Cu", "4i", 0.0636, 0, 0.4101], ["Cu", "4i", 0.3102, 0, 0.5776], ["Cu", "4i", 0.4063, 0, 0.3597], ["S", "4i", 0.1942, 0, 0.693], ["S", "4i", 0.4777, 0, 0.7636]], "relaxed_in": "r²SCAN+D3", "starting_structure": "a measured one from the Crystallography Open Database", "before_relaxation": {"space_group": "C2/m", "cell": {"a": 14.773, "b": 3.946, "c": 8.182, "beta": 113.5}, "sites": [["K", "4i", 0.1346, 0, 0.0433], ["Cu", "4i", 0.0606, 0, 0.4021], ["Cu", "4i", 0.3116, 0, 0.5735], ["Cu", "4i", 0.4036, 0, 0.3564], ["S", "4i", 0.1953, 0, 0.6847], ["S", "4i", 0.4796, 0, 0.7605]]}}, "measured": ["Measured at an unlisted temperature: a = 14.773 Å, b = 3.946 Å, c = 8.182 Å and β = 113.50° (Zeitschrift für Naturforschung B 32, 11, 1977; COD 7221193). The relaxed volume is 5.6% smaller. In the measured cell, the relaxed fractional coordinates put every atom within 0.08 Å of its measured place."], "notes_on_the_results": {"notes": ["Relaxed KCu₃S₂: space group C2/m, 12 atoms in the primitive cell, 17.20 Å³ per atom, 4.73 g/cm³", "Neighbours: K has 7 S (2 at 3.15, 2 at 3.19 and 3 at 3.28 Å). Cu1 has 3 S (2 at 2.32 and 1 at 2.33 Å) and 7 Cu at 2.59 to 2.87 Å. Cu2 has 2 S at 2.21 and 2.29 Å (120° apart) and 5 Cu (2 at 2.56, 2 at 2.62 and 1 at 2.64 Å) [2 more S at 2.90 Å]. Cu3 has 3 S (1 at 2.26 and 2 at 2.34 Å) and 6 Cu at 2.59 to 2.87 Å [1 more S at 3.03 Å]. S1 has 4 Cu (1 at 2.21, 1 at 2.33 and 2 at 2.34 Å) and 3 K (2 at 3.19 and 1 at 3.28 Å). S2 has 4 Cu (1 at 2.26, 1 at 2.29 and 2 at 2.32 Å) and 4 K (2 at 3.15 and 2 at 3.28 Å) [SCu₄K₄ square antiprism]. The shortest K–Cu distance is 3.45 Å and K–K 3.66 Å.", "Formation energy: −0.569 eV per atom, from bcc K (space group Im-3m), fcc Cu (space group Fm-3m) and orthorhombic S₈ (space group Fddd).", "Magnetism: no moments survive from a start with parallel spins.", "Band gap (r²SCAN+D3): 0.82 eV, indirect, from the zone-boundary point k = (1, 0, −0.5) to Γ. The least direct gap is 0.89 eV, at Γ. Here k is in the reciprocal axes of the conventional cell."]}, "run_times": {"this_calculation": ["r²SCAN+D3 single point, 2 runs (12 atoms): 13 s (48 k-points, spin-polarised) and 22 s (200 k-points) on 4 vCPUs (AMD EPYC).", "r²SCAN+D3 single point (12 atoms, 288 k-points): 7 s on 16 vCPUs (AMD EPYC).", "r²SCAN+D3 relaxation (12 atoms, 96 k-points, 6 steps): 16 s on 16 vCPUs (Intel Xeon).", "r²SCAN+D3 single point with band energies (12 atoms, 108 k-points, bands at 183 k-points): 15 s on 16 vCPUs (Intel Xeon).", "r²SCAN+D3 single point with band energies (12 atoms, 108 k-points, bands at 21 k-points): 19 s on 4 vCPUs (AMD EPYC).", "s-dftd3, D3 dispersion energies at several volumes (12 atoms): 1 s on 4 vCPUs (Intel Xeon).", "Together these used 14 vCPU-minutes."]}}